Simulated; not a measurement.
{"series": "Knocking Cl, kicked with any ligands of its own, off bare Ge(100), with buckled dimers (p(2×2)), along the normal, after a modification (added Cl)", "what_changes": "the coverage, and with it the site", "about": "These values are gathered from the members' own records, and the series may have further members that aren't given here. A pair of members is compared in the methods that have both. The methods disagree on it if two put it in opposite orders, each by more than any stated margin, and it's otherwise too close to tell if one is within that margin. Signs are counted likewise. A percentage is null where the mean size is within the margin. Agreement between methods doesn't show that they're right.", "quantities": [{"quantity": "the least kick that takes it off, in eV", "methods_and_checks": ["Molecular dynamics in r²SCAN in VASP, on few k-points, with each threshold found to within 3%. Where surfaces are compared, each has one site, chosen for its few bonds to the host, and beside a foreign atom if any is. It needn't be the easiest site. A group's atoms all get the same velocity, and the threshold for a recoil of just one of them could be quite different. A sample was searched again in other functionals. Three thresholds in r²SCAN were checked against electron-beam damage. A threshold's largest part is the energy to free an atom, which was checked by 24 elements' cohesive energies, without zero-point or spin–orbit terms. In r²SCAN those are a mean of 0.36 eV (6%) off, and the differences between elements 0.51 eV (25%), of which 94% have the right sign. The three thresholds meet the marks that were set beforehand, but those differences miss theirs, of 20%, so a comparison between elemental solids is rough."], "members": [{"member": "2 in the cell, or 1.6 per nm²: Cl from atom 73, with 1 bond to Ge", "r²SCAN": 3.92}, {"member": "4 in the cell, or 3.1 per nm²: Cl from atom 74, with 1 bond to Ge", "r²SCAN": 3.95}, {"member": "6 in the cell, or 4.7 per nm²: Cl from atom 74, with 1 bond to Ge", "r²SCAN": 3.97}, {"member": "8 in the cell, or 6.3 per nm²: Cl from atom 72, with 1 bond to Ge", "r²SCAN": 3.92}, {"member": "10 in the cell, or 7.8 per nm²: Cl from atom 71, with 1 bond to Ge", "note": "Cl₂Ge leaves. Its own record lists doubts.", "r²SCAN": 3.9}, {"member": "12 in the cell, or 9.4 per nm²: Cl from atom 72, with 1 bond to Ge", "note": "Cl₂Ge leaves. Its own record lists doubts.", "r²SCAN": 3.81}, {"member": "16 in the cell, or 12.5 per nm²: Cl from atom 82, with 1 bond to Ge", "r²SCAN": 4.55}]}, {"quantity": "the frozen removal energy, in eV", "methods_and_checks": ["In VASP, on few k-points. The energy to take the kicked atoms far away with every atom frozen, theirs and the slab's, as single points on the r²SCAN structure. The slab and the free atoms are each neutral, and each the lowest that a few starting spins led to. The other methods start from r²SCAN's electronic states, and only rVV10 has long-range dispersion. Nothing relaxes, so it's more than a desorption energy. It can't be measured."], "members": [{"member": "2 in the cell, or 1.6 per nm²: Cl from atom 73, with 1 bond to Ge", "r²SCAN": 3.61, "r²SCAN+rVV10": 3.7, "PBEsol": 3.86, "RPBE": 3.38, "HSE06": 3.62}, {"member": "4 in the cell, or 3.1 per nm²: Cl from atom 74, with 1 bond to Ge", "r²SCAN": 3.57, "r²SCAN+rVV10": 3.67, "PBEsol": 3.82, "RPBE": 3.33, "HSE06": 3.58}, {"member": "6 in the cell, or 4.7 per nm²: Cl from atom 74, with 1 bond to Ge", "r²SCAN": 3.54, "r²SCAN+rVV10": 3.65, "PBEsol": 3.79, "RPBE": 3.28, "HSE06": 3.53}, {"member": "8 in the cell, or 6.3 per nm²: Cl from atom 72, with 1 bond to Ge", "r²SCAN": 3.52, "r²SCAN+rVV10": 3.63, "PBEsol": 3.77, "RPBE": 3.24, "HSE06": 3.5}, {"member": "10 in the cell, or 7.8 per nm²: Cl from atom 71, with 1 bond to Ge", "note": "Its own record lists doubts.", "r²SCAN": 3.67, "r²SCAN+rVV10": 3.76, "PBEsol": 3.9, "RPBE": 3.38, "HSE06": 3.67}, {"member": "12 in the cell, or 9.4 per nm²: Cl from atom 72, with 1 bond to Ge", "note": "Its own record lists doubts.", "r²SCAN": 3.46, "r²SCAN+rVV10": 3.56, "PBEsol": 3.69, "RPBE": 3.11, "HSE06": 3.45}, {"member": "16 in the cell, or 12.5 per nm²: Cl from atom 82, with 1 bond to Ge", "r²SCAN": 3.56, "r²SCAN+rVV10": 3.67, "PBEsol": 3.79, "RPBE": 3.24, "HSE06": 3.54}], "agreement": {"margin": 0.1, "all methods": {"on_each_member's_sign": {"agree": 7, "disagree": 0}, "on_each_pair's_order": {"agree": 4, "disagree": 0, "too_close_to_tell": 17}}, "r²SCAN+rVV10 against r²SCAN": {"on_each_member's_sign": {"agree": 7, "disagree": 0}, "on_each_pair's_order": {"agree": 5, "disagree": 0, "too_close_to_tell": 16}, "mean_difference": 0.101, "mean_absolute_difference_as_percent_of_the_mean_size": 2.8, "mean_absolute_difference_in_changes_between_members_as_percent_of_their_mean_size": null}, "PBEsol against r²SCAN": {"on_each_member's_sign": {"agree": 7, "disagree": 0}, "on_each_pair's_order": {"agree": 6, "disagree": 0, "too_close_to_tell": 15}, "mean_difference": 0.241, "mean_absolute_difference_as_percent_of_the_mean_size": 6.8, "mean_absolute_difference_in_changes_between_members_as_percent_of_their_mean_size": null}, "RPBE against r²SCAN": {"on_each_member's_sign": {"agree": 7, "disagree": 0}, "on_each_pair's_order": {"agree": 5, "disagree": 0, "too_close_to_tell": 16}, "mean_difference": -0.281, "mean_absolute_difference_as_percent_of_the_mean_size": 7.9, "mean_absolute_difference_in_changes_between_members_as_percent_of_their_mean_size": null}, "HSE06 against r²SCAN": {"on_each_member's_sign": {"agree": 7, "disagree": 0}, "on_each_pair's_order": {"agree": 6, "disagree": 0, "too_close_to_tell": 15}, "mean_difference": -0.00571, "mean_absolute_difference_as_percent_of_the_mean_size": 0.3, "mean_absolute_difference_in_changes_between_members_as_percent_of_their_mean_size": null}}}]}